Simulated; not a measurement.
{"formula": "Mn3Si", "space_group": "Pmmn", "property": "relaxed structure and formation energy", "method": {"name": "r²SCAN", "program": "dft", "known_error": "On magnetic metals in our tests, it missed measured formation enthalpies by 0.08 eV per atom and volumes by 2% on average. Its competing phases and elements may have used any of our builds. Put on one zero, their energies agreed within 0.13 meV per atom in nine of ten, but about one magnetic run in fifty ended in another state."}, "notes": ["A learned potential took the relaxation's first steps, and DFT finished it. No distortion of lower symmetry was looked for, except any that an order of spins or orbitals brings, so the crystal may be unstable against one.", "The hull is built from a list of measured and predicted phases of these elements, in the same method. Most of those were relaxed by a learned potential and then loosely by DFT, which in a few left the potential's cell as it was.", "In our tests the cohesive energies of 22 transition metals missed by 0.4 eV per atom on average, and a compound carries its elements' errors in proportion.", "The states at the Fermi level are averaged over about 0.1 eV.", "A label such as Mn1 counts that element's sites, in the structure's order.", "The formation energy is relative to antiferromagnetic δ-Mn (lower in r²SCAN than its usual form) and diamond Si.", "r²SCAN can give a metal moments that are too large, or that the real one lacks, and can choose the wrong order.", "r²SCAN's large moments on Mn made several metals' volumes over 5% too large in our tests."], "caution": "Some of these results are doubtful; see the notes after them.", "structure": {"origin_choice": 2, "cell": {"a": 4.318, "b": 5.18, "c": 4.457}, "sites": [["Mn", "2a", 0.25, 0.25, 0.1704], ["Mn", "4e", 0.25, -0.0031, 0.6818], ["Si", "2b", 0.25, 0.75, 0.1915]], "relaxed_in": "r²SCAN", "before_relaxation": {"source": "a calculated one from the Alexandria database", "space_group": "Pmmn", "origin_choice": 2, "cell": {"a": 4.148, "b": 5.15, "c": 4.316}, "sites": [["Mn", "2a", 0.25, 0.25, 0.1595], ["Mn", "4e", 0.25, 0.0003, 0.6754], ["Si", "2b", 0.25, 0.75, 0.1863]]}}, "values": {"formation_energy_eV_per_atom": -0.23, "energy_above_hull_meV_per_atom": 53, "cohesive_energy_eV_per_atom": 3.82, "band_gap_eV": 0.0, "states_at_fermi_level_per_eV_per_atom": 0.49, "unenhanced_sommerfeld_coefficient_mJ_per_K2_per_mol_of_atoms": 1.14, "density_g_per_cm3": 6.43, "volume_Å3_per_atom": 12.46, "magnetic_order": "ferrimagnetic", "kind_of_order_is_decided_in_this_method": true, "net_moment_μB_per_formula_unit": 2.05, "dimensions_of_bonding": 3, "is_polar": false, "nearest_neighbours_Å": {"Mn–Si": 2.53, "Mn–Mn": 2.54}, "neighbours": {"Mn1": "8 Mn (2 at 2.54, 4 at 2.59 and 2 at 2.63 Å) and 4 Si (2 at 2.59 and 2 at 2.70 Å) [anticuboctahedron]", "Mn2": "4 Si (1 at 2.53, 2 at 2.59 and 1 at 2.61 Å) and 8 Mn at 2.54 to 2.70 Å [anticuboctahedron]", "Si": "12 Mn at 2.53 to 2.70 Å [anticuboctahedron]"}, "shortest_distances_of_other_pairs_Å": {"Si–Si": 3.78}, "lowest_mixture_of_other_formulas": [{"formula": "Mn5Si3", "space_group": "P6_3/mcm", "share_of_atoms": 0.667, "formation_energy_eV_per_atom": -0.378, "structure_is_from": "the Materials Project"}, {"formula": "Mn", "share_of_atoms": 0.333}], "energy_above_that_mixture_meV_per_atom": 22}, "measured": ["Measured on Mn3Si (Fm-3m): Sommerfeld coefficient 17.2 mJ/(K² mol of atoms) (roughly, at low temperatures, from the heat capacity, on a polycrystal).", "Measured on Mn3Si (Fm-3m): band gap 0 eV (metallic, no gap).", "Measured on Mn3Si (Fm-3m): band gap 0 eV (a metal, no gap).", "Measured on Mn3Si (low temperature form, Fm-3m): density 6.71 g/cm³ (pycnometry).", "Measured on Mn3Si (β): density 6.6 g/cm³ (phase stable above 600°, X-ray).", "Measured on Mn3Si (Fm-3m): formation enthalpy -136.8 kJ/mol, or -0.35451 eV/atom.", "Measured on Mn3Si (Fm-3m): formation enthalpy -103 kJ/mol (298 K).", "Measured on Mn3Si (Fm-3m): formation enthalpy -25.6 kcal/mol (298 K).", "Measured on Mn3Si (Fm-3m): volume 11.67 Å³/atom (diffraction).", "Measured on Mn3Si (Fm-3m): volume 11.71 Å³/atom (diffraction)."], "notes_on_the_results": {"notes": ["The crystal lies 53 meV per atom above another structure of this formula, one from our own calculations in space group I4/mmm. That structure has a formation energy of −0.283 eV per atom and 12.0 Å³ per atom, and is listed with 4 atoms in its primitive cell. On its own mesh of k-points, that structure's gap is zero in r²SCAN.", "Another structure of this formula, one from the Materials Project in space group I4mm, lies 8 meV per atom above the crystal."]}, "run_times": {"relaxation_and_ground_state": ["The learned potential PET-OMat, first guess at the structure, which DFT may not use (8 atoms): 17 s on 4 vCPUs (AMD EPYC).", "r²SCAN single point, 29 runs (8 atoms): from 7 s (96 k-points, spin-polarised) to 44 s (336 k-points, spin-polarised, light settings) on 4 vCPUs (AMD EPYC), summing to 9.3 min.", "r²SCAN single point, 19 runs (spin-polarised): from 6 s (16 atoms, 168 k-points, light settings) to 26 s (8 atoms, 864 k-points) on 16 vCPUs (AMD EPYC), summing to 3.3 min.", "r²SCAN relaxation, 4 runs (spin-polarised): from 12 s (8 atoms, 360 k-points, 6 steps) to 23 s (16 atoms, 180 k-points, 9 steps) on 16 vCPUs (AMD EPYC), summing to 62 s.", "r²SCAN single point with band energies (8 atoms, 896 k-points, bands at 360 k-points, spin-polarised): 18 s on 16 vCPUs (AMD EPYC).", "Together these used 1.9 vCPU-hours."]}}